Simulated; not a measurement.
{"formula": "CsMoO3(IO3)", "space_group": "Pna2_1", "property": "band gap under pressure", "method": {"name": "r²SCAN, from cells of slightly less and more volume with the shape and atoms relaxed, at 0 K", "program": "dft", "known_error": "In our tests of r²SCAN on nine mostly stiff crystals without moments, the gap's dE/d ln V was on average 1.0 eV from the measured one and its dE/dP 7 meV per GPa, though a soft crystal's error per GPa can be many times that."}, "notes": ["The slopes leave out spin–orbit coupling, which can change them.", "The remaining notes are on the crystal's structure and ground state.", "The gap in r²SCAN is typically 20 to 30% too narrow, by our tests."], "structure": {"cell": {"a": 7.926, "b": 10.492, "c": 7.44}, "sites": [["Cs", "4a", 0.0151, 0.1225, 0], ["Mo", "4a", 0.0063, 0.4718, 0.2302], ["I", "4a", 0.2255, 0.7393, 0.0571], ["O", "4a", 0.0569, 0.51, 0.9683], ["O", "4a", 0.0727, 0.1582, 0.5457], ["O", "4a", 0.1385, 0.6425, 0.671], ["O", "4a", 0.1399, 0.6546, 0.2544], ["O", "4a", 0.1896, 0.3862, 0.2619], ["O", "4a", 0.2165, 0.3835, 0.6767]], "relaxed_in": "r²SCAN", "starting_structure": "a measured one from the Crystallography Open Database"}, "values": {"gap_slope_with_pressure_meV_per_GPa": -82.1, "gap_slope_with_log_volume_eV": 2.78, "least_direct_gap_slope_with_log_volume_eV": 2.78, "hydrostatic_bulk_modulus_GPa": 33.8}, "ground_state": {"method": "r²SCAN", "program": "dft", "energy_above_hull_meV_per_atom": 0, "band_gap_eV": 2.86, "band_gap_with_spin_orbit_eV": 2.86, "magnetic_order": "none"}, "notes_on_the_results": {"notes": ["With 2% less and more volume (steps of 0.02 in ln V), and the shape and atoms relaxed, the pressure changes by +0.72 and −0.63 GPa, which is a bulk modulus of 33.8 GPa. Each 1% of volume changes a by 0.49%, b by 0.29% and c by 0.22%.", "The r²SCAN gap changes by −58 meV when squeezed and by +54 meV when stretched, so dE/d ln V is 2.78 eV and dE/dP is −82.1 meV per GPa.", "The gap stays direct, so the least direct gap has nearly the same slope."]}, "run_times": {"this_property": ["r²SCAN relaxation in a fixed cell, 6 runs (36 atoms, 72 k-points): from 82 s (4 steps) to 3.1 min (8 steps) on 16 vCPUs (Intel Xeon), summing to 13 min.", "r²SCAN single point with band energies, 3 runs (36 atoms, 3×3×3 k-mesh): from 39 s (bands at 33 k-points) to 54 s (bands at 42 k-points) on 16 vCPUs (Intel Xeon), summing to 2.4 min.", "Together these used 4.1 vCPU-hours."]}}